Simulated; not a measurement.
{"formula": "Ba2RuAuN", "space_group": "P4/mmm", "property": "Bader charges", "method": {"name": "r²SCAN+rVV10, with Bader's analysis of the density", "program": "our DFT code", "known_error": "In our tests on over 100 crystals, our DFT code's and VASP's mean charges of an element differed by 0.01 e in the median, and by about 0.3 e at most, in perchlorates, where our DFT code's match a calculation with all the electrons."}, "notes": ["A Bader charge is not an oxidation state: in a salt it's usually smaller, and in an alloy it also counts how the atoms share the space.", "Our own script averages the atoms' charges, and gives any maximum of the density on a bond between two like atoms of a non-metal or metalloid to those atoms.", "Electrons between the atoms, as in an electride, count as an atom's unless the density has a maximum there.", "The values leave out spin–orbit coupling."], "values": {"mean_charges_e": {"Ba": 1.26, "Ru": -0.16, "Au": -1.01, "N": -1.36}, "mean_basin_volumes_Å3": {"Ba": 25.4, "Ru": 25.4, "Au": 33.7, "N": 12.9}}, "structure": {"cell": {"a": 5.701, "c": 3.779}, "sites": [["Ba", "2e", 0, 0.5, 0.5], ["Ru", "1a", 0, 0, 0], ["Au", "1c", 0.5, 0.5, 0], ["N", "1b", 0, 0, 0.5]], "relaxed_in": "r²SCAN+rVV10", "starting_structure": "a calculated one from the Alexandria database"}, "ground_state": {"method": "r²SCAN+rVV10", "program": "our DFT code", "energy_above_hull_meV_per_atom": 51, "magnetic_order": "none"}, "run_times": {"this_property": ["Our DFT code, r²SCAN+rVV10 single point with Bader charges (5 atoms, 648 k-points): 11 s on 4 vCPUs (AMD EPYC)."]}}